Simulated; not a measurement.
{"formula": "AlTaO4", "space_group": "C2/m", "property": "large polarons", "method": {"name": "r²SCAN, by Fröhlich's model and Feynman's solution of it, from the band masses, the Born charges and the vibrations at Γ", "program": "dft", "known_error": "In our tests on six simple semiconductors and halides, the electrons' coupling lay within 20% of the value that follows from measurements in five (listed by Devreese, arXiv:cond-mat/0004497) and was half of it in CuCl (whose measured phonon we took from memory), and holes, edges of d or f bands and compounds of Pb, Bi or Po weren't tested."}, "notes": ["Spin–orbit coupling is left out. Where an edge is made of the levels of Ta, other than s levels, it can change that carrier's mass severalfold, and the other values change with the mass.", "Masses are in electron masses, at the polar phonons' energy from each band edge, and α is the Fröhlich coupling. The model leaves out short-range forces, which can trap a carrier whatever its α.", "Here k is in the reciprocal vectors of the cell that is given.", "The remaining notes are on the crystal's structure and ground state.", "A real form can lie above another if it is made at high pressure or temperature. DFT can also misrank two forms, as r²SCAN puts rutile above anatase, and hcp Co above bcc.", "In a wide-gap oxide of Ti, V, Nb, Ta, Mo or W, the gap in r²SCAN is typically 0 to 15% below the measured edge of absorption, by our tests."], "values": {"electron_frohlich_coupling": 3.08, "electron_polaron_binding_meV": 292, "electron_polaron_mass_m_e": 3.7, "hole_frohlich_coupling": 4.26, "hole_polaron_binding_meV": 411, "hole_polaron_mass_m_e": null, "mean_longitudinal_polar_phonon_meV": 91}, "structure": {"cell": {"a": 12.13, "b": 3.778, "c": 6.457, "beta": 107.69}, "sites": [["Al", "4i", 0.201, 0, 0.3208], ["Ta", "4i", 0.1057, 0, 0.7335], ["O", "4i", 0.0576, 0, 0.3646], ["O", "4i", 0.1414, 0, 0.0261], ["O", "4i", 0.2623, 0, 0.642], ["O", "4i", 0.3585, 0, 0.2975]], "relaxed_in": "r²SCAN", "starting_structure": "a measured one from the Crystallography Open Database"}, "ground_state": {"method": "r²SCAN", "program": "dft", "energy_above_hull_meV_per_atom": 7, "magnetic_order": "none"}, "notes_on_the_results": {"notes": ["ε∞ is 3.65 and ε₀ is 11.1, and 1/ε∞ − 1/ε₀, as a mean over directions, is 0.183. The longitudinal polar modes that screen most lie between 51 and 127 meV.", "Electrons, at the zone-boundary point k = (0, 0, 0.5): the conductivity mass is 1.4, and α uses ⟨√m⟩² = 1.9. Summed over the polar modes, α is 3.08, and with a mean phonon of 91 meV the length √(ħ/2mω) is 4.8 Å. The polaron is bound by 292 meV, and its mass is 3.7. With the band's anisotropy, the coupling adds to the polaron's mass, to first order, as α = 4.31 would in a round band. By direction and band, the masses run from about 0.61 to 16 or more, so one mass stands for them only roughly. So heavy a carrier, with so short a length, may really be a small polaron, which this model doesn't describe. Many carriers would lie further from the edge than the band was followed, so the conductivity mass and the polaron's mass are rough. The band is no ellipsoid, and by a rough estimate its warping could change the polaron's mass by a tenth to a fifth.", "Holes, at a point near k = (0.99, 0.41, −0.49): the conductivity mass is 4.4, and α uses ⟨√m⟩² = 3.5. Summed over the polar modes, α is 4.26, and with a mean phonon of 91 meV the length √(ħ/2mω) is 3.5 Å. The polaron is bound by 411 meV, and its mass is 13. By direction and band, the masses run from about 2.4 to 10 or more, so one mass stands for them only roughly. So heavy a carrier, with so short a length, may really be a small polaron, which this model doesn't describe. The band is no ellipsoid, and by a rough estimate its warping could change the polaron's mass by over a fifth. So the polaron's mass counts as no value.", "Each band within 0.12 eV of an edge is calculated out to 0.4 Å⁻¹ from it, and interpolated smoothly between the calculated directions. The conductivity mass is from the carriers' mean squared speed in those bands, by Boltzmann's weights. Their kT is set to two fifths of the phonons' energy, so that a parabolic band's current would be carried at that energy.", "For the coupling and the range of masses, a band is taken as a parabola in each direction, which understates α and the polaron's mass where it flattens further out. Where it doesn't reach the phonons' energy, the parabola is fitted where it comes nearest to that, and is rough. In the coupling, a split-off band counts by its Boltzmann factor at 300 K, or is left out if it's over 0.04 eV away and flat in some direction. A polaron's mass is the conductivity mass times the factor that Feynman's whole solution gives for the ellipsoid that best fits its band.", "The remaining notes are on the crystal's structure and ground state.", "The crystal lies 7 meV per atom above another structure of this formula, a measured one (COD 9004254) in space group Pbcn."]}, "run_times": {"this_property": ["r²SCAN DFPT Γ-point phonons, permittivity and Born charges with their ground state (12 atoms, 72 k-points, 288-point k-mesh for the field's response in a reduced basis): 4.0 min on 16 vCPUs (AMD EPYC).", "r²SCAN single point with band energies, 3 runs (12 atoms, 72 k-points): from 7 s (bands at 1 k-point) to 17 s (bands at 169 k-points) on 4 vCPUs, summing to 35 s.", "r²SCAN single point with band energies (12 atoms, 72 k-points, bands at 393 k-points): 14 s on 16 vCPUs (AMD EPYC).", "Together these used 70 vCPU-minutes."]}}